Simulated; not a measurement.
{"formula": "C12H13N7O3", "space_group": "P-1", "property": "relaxed structure and formation energy", "method": {"name": "r²SCAN+rVV10", "program": "dft", "known_error": "On molecular and organic crystals with hydrogen in our tests, none with a Hubbard U, it put 14 formation energies 0.1 eV per atom below their measured enthalpies, and made volumes 5% too small, on average. Its competing phases and elements may have used any of our builds. Put on one zero, their energies agreed within 0.13 meV per atom in nine of ten, but about one magnetic run in fifty ended in another state."}, "notes": ["The hull is built from a list of measured and predicted phases of these elements, in the same method. Most of those were relaxed by a learned potential and then loosely by DFT, which in a few left the potential's cell as it was.", "The formation energy leaves out zero-point energy, which matters with so much hydrogen, and in our tests those of compounds rich in N–H bonds lay 0.06 to 0.19 eV per atom below their measured enthalpies.", "The cohesive energy is relative to free atoms, and not to free molecules.", "An organic compound can lie far above the hull and still keep, since its bonds change only over high barriers.", "The groups are judged by their atoms' distances, and leave out bonds to metals.", "A label such as C1 counts that element's sites, in the structure's order.", "The formation energy is relative to graphite, H₂ molecules, O₂ molecules and N₂ molecules.", "Our list of phases has no other structure of this formula, so none was compared.", "In a crystal of molecules, the gap in r²SCAN+rVV10 was typically 35 to 45% narrower than by G₀W₀ in our tests."], "structure": {"cell": {"a": 7.256, "b": 7.526, "c": 12.583, "alpha": 85.77, "beta": 74.82, "gamma": 70.53}, "sites": [["C", "2i", 0.0286, 0.1042, 0.1366], ["C", "2i", 0.0372, 0.6468, 0.725], ["C", "2i", 0.0462, 0.1638, 0.2433], ["C", "2i", 0.0687, 0.2818, 0.4317], ["C", "2i", 0.152, 0.0921, 0.4004], ["C", "2i", 0.2675, 0.1335, 0.6742], ["C", "2i", 0.3029, 0.4567, 0.0658], ["C", "2i", 0.4264, 0.5448, 0.3651], ["C", "2i", 0.4289, 0.3767, 0.2029], ["C", "2i", 0.4165, 0.9665, 0.8231], ["C", "2i", 0.4213, 0.7954, 0.6589], ["C", "2i", 0.4784, 0.2134, 0.1428], ["H", "2i", 0.0788, 0.3295, 0.5088], ["H", "2i", 0.1129, 0.5442, 0.7781], ["H", "2i", 0.1048, 0.8734, 0.0389], ["H", "2i", 0.1271, 0.1274, 0.6611], ["H", "2i", 0.1938, 0.8298, 0.1581], ["H", "2i", 0.2288, -0.0122, 0.4526], ["H", "2i", 0.2244, 0.5382, 0.007], ["H", "2i", 0.2346, 0.2458, 0.7324], ["H", "2i", 0.3103, 0.5429, 0.44], ["H", "2i", 0.3647, 0.1561, 0.5959], ["H", "2i", 0.3703, 0.6659, 0.3157], ["H", "2i", 0.4002, 0.1892, -0.01], ["H", "2i", 0.4425, 0.4487, 0.6108], ["O", "2i", 0.0707, 0.7774, 0.9189], ["O", "2i", 0.3689, 0.1189, 0.871], ["O", "2i", 0.3816, 0.8043, 0.5693], ["N", "2i", 0.0264, 0.5869, 0.6306], ["N", "2i", 0.1221, 0.924, 0.108], ["N", "2i", 0.1408, 0.0326, 0.3059], ["N", "2i", 0.3204, 0.5283, 0.1554], ["N", "2i", 0.37, 0.9575, 0.7224], ["N", "2i", 0.3946, 0.2695, 0.0547], ["N", "2i", 0.4826, 0.3744, 0.2993]], "relaxed_in": "r²SCAN+rVV10", "before_relaxation": {"source": "a measured one from the Crystallography Open Database", "space_group": "P-1", "cell": {"a": 7.48, "b": 7.696, "c": 12.703, "alpha": 86.11, "beta": 75.93, "gamma": 69}, "sites": [["C", "2i", 0.0246, 0.1049, 0.1382], ["C", "2i", 0.0374, 0.6493, 0.7249], ["C", "2i", 0.0433, 0.1642, 0.2442], ["C", "2i", 0.0709, 0.2787, 0.4295], ["C", "2i", 0.1514, 0.092, 0.3992], ["C", "2i", 0.2718, 0.129, 0.6757], ["C", "2i", 0.3027, 0.4557, 0.0638], ["C", "2i", 0.4173, 0.5461, 0.3605], ["C", "2i", 0.4234, 0.3753, 0.2006], ["C", "2i", 0.4231, 0.9628, 0.8228], ["C", "2i", 0.4277, 0.7921, 0.6602], ["C", "2i", 0.472, 0.2149, 0.1428], ["H", "2i", 0.0841, 0.3145, 0.4965], ["H", "2i", 0.1039, 0.5614, 0.7714], ["H", "2i", 0.1126, 0.8838, 0.0496], ["H", "2i", 0.1524, 0.1219, 0.6602], ["H", "2i", 0.1872, 0.851, 0.1533], ["H", "2i", 0.2174, 0.0038, 0.4459], ["H", "2i", 0.2354, 0.5291, 0.0126], ["H", "2i", 0.2356, 0.2322, 0.727], ["H", "2i", 0.3119, 0.5491, 0.4245], ["H", "2i", 0.3575, 0.1497, 0.6081], ["H", "2i", 0.3701, 0.6535, 0.3155], ["H", "2i", 0.3981, 0.1987, 0.0008], ["H", "2i", 0.4688, 0.4492, 0.6163], ["O", "2i", 0.0752, 0.7788, 0.9167], ["O", "2i", 0.3747, 0.1143, 0.8695], ["O", "2i", 0.3868, 0.8014, 0.5721], ["N", "2i", 0.0246, 0.5891, 0.6315], ["N", "2i", 0.1186, 0.9266, 0.1107], ["N", "2i", 0.1381, 0.0332, 0.3059], ["N", "2i", 0.3174, 0.5275, 0.1527], ["N", "2i", 0.3762, 0.9541, 0.723], ["N", "2i", 0.3919, 0.2704, 0.0536], ["N", "2i", 0.4749, 0.3744, 0.2977]]}}, "values": {"formation_energy_eV_per_atom": -0.236, "energy_above_hull_meV_per_atom": 174, "cohesive_energy_eV_per_atom": 4.95, "band_gap_eV": 2.5, "gap_is_direct": false, "least_direct_gap_eV": 2.53, "density_g_per_cm3": 1.61, "volume_Å3_per_atom": 8.93, "magnetic_order": "none", "covalent_groups_of_non_metals_per_formula_unit": {"C5H5N3O": 1, "C7H8N4O2": 1}, "dimensions_of_bonding": 0, "is_polar": false, "nearest_neighbours_Å": {"H–N": 1.02, "C–H": 1.08, "C–O": 1.23, "C–N": 1.33}, "neighbours": {"C1 and C10": "1 O at 1.24 Å, 1 N at 1.33 to 1.41 Å and 1 C at 1.41 to 1.50 Å", "C2, C4 and C5": "1 H at 1.09 Å, 1 N at 1.33 Å and 1 C at 1.39 Å (N–C–C 121 to 122°)", "C3 and C12": "1 N at 1.34 to 1.37 Å and 2 C at 1.38 to 1.50 Å", "C6 and C8": "3 H at 1.08 to 1.09 Å and 1 N at 1.46 Å", "C7": "1 H at 1.08 Å and 2 N at 1.34 Å (N–C–N 113°)", "C9": "2 N at 1.35 and 1.37 Å and 1 C at 1.38 Å", "C11": "1 O at 1.23 Å and 2 N at 1.38 and 1.40 Å", "H1, H2, H4, H6, H7, H8, H9, H10, H11 and H13": "1 C at 1.08 to 1.09 Å", "H3": "1 N at 1.03 Å, facing 1 O at 1.83 Å (N–H···O 178°)", "H5": "1 N at 1.02 Å, facing 1 N at 2.14 Å (N–H···N 133°)", "H12": "1 N at 1.03 Å, facing 1 O at 1.72 Å (N–H···O 163°)", "O1, O2 and O3": "1 C at 1.23 to 1.24 Å", "N1, N3 and N4": "2 C at 1.33 to 1.35 Å (104 to 117° apart)", "N2": "2 H at 1.02 and 1.03 Å (118° apart) and 1 C at 1.33 Å", "N5 and N7": "3 C at 1.37 to 1.46 Å", "N6": "1 H at 1.03 Å and 2 C at 1.34 and 1.37 Å (C–N–C 107°)"}, "lowest_mixture_of_other_formulas": [{"formula": "NH4CH2O2N", "space_group": "Ibam", "share_of_atoms": 0.471, "formation_energy_eV_per_atom": -0.731, "structure_is_from": "the Materials Project"}, {"formula": "C3H6N6", "space_group": "P2_1/c", "share_of_atoms": 0.286, "formation_energy_eV_per_atom": -0.23}, {"formula": "C", "share_of_atoms": 0.243}], "energy_above_that_mixture_meV_per_atom": 174}, "measured": ["Measured at 180 K: a = 7.480 Å, b = 7.696 Å, c = 12.703 Å, α = 86.11°, β = 75.93° and γ = 69.00° (Eddleston et al., Crystal Growth & Design, 2015; COD 4513791). The relaxed volume is 5.6% smaller. In the measured cell, the relaxed fractional coordinates put every atom but H within 0.10 Å of its measured place, and every H within 0.23 Å. A measured place of H is often rough, above all where it was found with X-rays, which hardly see H and put it too near the atom that it is bonded to."], "notes_on_the_results": {"notes": ["DFT reaches this structure both by itself and after a learned potential has taken the relaxation's first steps. No distortion of lower symmetry was looked for, except any that an order of spins or orbitals brings, so the crystal may be unstable against one.", "Its volume ends 6% smaller than in the measured structure from which it began. The calculation leaves out thermal and zero-point expansion.", "The strongest bonds, judged by their lengths, form separate C₇H₈O₂N₄ and C₅H₅ON₃ groups, and the shortest contact between those is H–O at 1.72 Å. That joins two of one kind of part, and not parts of different kinds. Between atoms other than H it is O–N at 2.72 Å.", "No moments survive from a start with parallel spins.", "The band gap is indirect, from the zone-boundary point k = (0.5, 0.5, 0.5) to the zone-boundary point k = (0.5, 0.5, 0). At their nearest, the two edges' k-points lie 0.26 Å⁻¹ apart. The least direct gap lies at a point near k = (0.44, 0.5, −0.28). Here k is in the reciprocal axes of the conventional cell."]}, "run_times": {"relaxation_and_ground_state": ["The learned potential PET-MAD, first guess at the structure, which DFT may not use (70 atoms): 28 s on 4 vCPUs (Intel Xeon).", "r²SCAN+rVV10 single point, 2 runs (70 atoms, 18 k-points, spin-polarised): 21 to 28 s each on 16 vCPUs (Intel Xeon).", "r²SCAN+rVV10 relaxation, 5 runs (70 atoms): from 14 s (18 k-points, 2 steps) to 93 s (75 k-points, 2 steps) on 16 vCPUs, summing to 4.1 min.", "r²SCAN+rVV10 single point with band energies, 2 runs (70 atoms, 18 k-points): 31 s (bands at 29 k-points) and 38 s (bands at 90 k-points) on 16 vCPUs (Intel Xeon).", "Together these used 99 vCPU-minutes."]}}